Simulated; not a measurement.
{"formula": "TaSn2", "space_group": "Fddd", "property": "lattice thermal conductivity", "of": {"temperature_K": 600}, "method": {"name": "the phonons' Boltzmann equation with three-phonon, four-phonon and isotope scattering but none by electrons, and wave-like tunnelling between branches, on forces from r²SCAN", "program": "The DFT code, phono3py 4.13 and FourPhonon 1.3, with our own scripts for the force constants", "known_error": "In our tests near 300 K, some in PBEsol, crystals that were too anharmonic for this method or had imaginary modes came out at 0.3 to 4 times the measured value."}, "notes": ["In r²SCAN the crystal has no gap, or one of under 0.1 eV. Heat that electrons carry, which is most of a good metal's, is left out, and so is their scattering of phonons. In our test, InAs, InSb and black phosphorus, whose calculated gaps are under 0.1 eV, came within 13% of their measured conductivities. Cu, TiC and θ-TaN came within 15% of the lattice's part in published calculations that have that scattering, but W was 4 times as high. Al was about 2 to 3.5 times as high as published even without it. TiN, HfN, TaC and NbC, which were checked for their high values, were 4 to 9 times as high as published lattice parts.", "The supercells' electrons are smeared by 0.2 eV, which weakens any anomaly that comes from the Fermi surface.", "Wavevectors q are in the reciprocal axes of the conventional cell.", "The values leave out spin–orbit coupling.", "The remaining notes are on the crystal's structure and ground state.", "r²SCAN puts grey tin, the reference for Sn, about 0.1 eV per atom too far below white tin, the metal (against the real difference in Mehl et al., arXiv:2010.07168). So a metal's formation energy can be about 0.1 eV too high for each Sn atom, as our fit to measured intermetallics also finds, with a wide scatter. That changes its energy above the hull only where elemental Sn is a competing phase."], "caution": "Some of these results are doubtful; see the notes after them.", "structure": {"origin_choice": 2, "cell": {"a": 5.681, "b": 9.808, "c": 19.258}, "sites": [["Ta", "16g", 0.125, 0.125, 0.2525], ["Sn", "16f", 0.125, 0.2929, 0.125], ["Sn", "16g", 0.125, 0.125, 0.5437]], "relaxed_in": "r²SCAN", "starting_structure": "a measured one from the Crystallography Open Database"}, "values": {"conductivity_W_per_m_K": null}, "ground_state": {"method": "r²SCAN", "program": "dft", "energy_above_hull_meV_per_atom": 47, "magnetic_order": "none"}, "notes_on_the_results": {"notes": ["The conductivity isn't settled, since at 600 K the calculated widths of its phonons are on average 8.6% of their frequencies, and we trust this perturbation theory only up to 8%. Without four-phonon scattering, whose calculated rates are unsure once they are so high, the mean width would be 4.7%. The fitted force constants give no imaginary phonon.", "The solution itself came to 1.33 W/(m K), as a mean over directions. That and the figures below may be far off, and count as no values. In our tests, crystals that were too anharmonic mostly came out at 0.4 to 0.9 times their measured conductivities, but CuI at 4 times. The force constants were fitted to the forces in 118 randomly displaced supercells, without the long-range forces of Born charges, which need a gap.", "By direction, the solution came to 1.39 W/(m K) along a, 1.41 along b and 1.18 along c.", "The heat capacity is 1.84 MJ/(m³ K). In displacements as large as classical thermal motion's, the cubic forces are 21% of the harmonic ones. The strongest bonds set that figure, which says little of a loosely held atom. Over all the modes, most of which carry little heat, the phonons' widths are on average 8.6% of their frequencies, and would be 4.7% without four-phonon scattering. Four-phonon collisions make 15% of the scattering of those that carry the heat.", "Half of the heat is carried by phonons below 35 cm⁻¹, and nine tenths below 134, in a spectrum that reaches 207. Half is carried by free paths of over 22 nm, in modes that hold 0.58% of the heat capacity. Half is carried by phonons that are faster than 2.1 km/s, and half by those that live longer than 9.3 ps. These medians follow whichever modes still carry the heat, so more scattering can raise them.", "By frequency, in steps of 20 cm⁻¹ from zero, the shares of the heat are 20, 40, 14, 3, 4, 4, 7 and 4%, with 4% above 160. By branch, counted from the lowest at each wavevector, the first 6 carry 28, 27, 17, 2, 1 and 1%, and the other 30 together 24%.", "These are the 8 modes with the largest shares of the heat on this mesh of 660 wavevectors, each with its number of equivalent wavevectors, its frequency, speed and lifetime, and their joint share: branch 3 at q = (1/11, 1/5, 0), ×4, 37 cm⁻¹, 4.0 km/s, 11 ps, 2.4%; branch 2 at q = (1/11, 0, 0), ×2, 13 cm⁻¹, 2.4 km/s, 62 ps, 2.4%; branch 1 at q = (0, 0, 1/3), ×2, 11 cm⁻¹, 2.0 km/s, 81 ps, 2.3%; branch 2 at q = (0, 0, 1/3), ×2, 14 cm⁻¹, 2.4 km/s, 53 ps, 2.2%; branch 1 at q = (1/11, 1/5, 1/3), ×8, 23 cm⁻¹, 2.2 km/s, 19 ps, 2.2%; branch 3 at q = (0, 1/5, 0), ×2, 29 cm⁻¹, 4.1 km/s, 14 ps, 2.2%; branch 3 at q = (1/11, 0, 0), ×2, 21 cm⁻¹, 3.9 km/s, 22 ps, 2.2%; branch 1 at q = (1/11, 0, 1/3), ×4, 17 cm⁻¹, 2.2 km/s, 34 ps, 2.1%. The modes nearest Γ also stand for the longer waves that the mesh misses, so their shares, and those of the lowest frequencies, depend on the mesh.", "It would be 25% higher without four-phonon scattering, the same with one isotope of each element, and 2% higher by relaxation times. Tunnelling between modes gives 18% of it, or 0.24 W/(m K), which is left out of the shares of the heat above. Tunnelling isn't calculated again for any figure in grains, with one isotope or without four-phonon scattering. Our own correction for the longest sound waves, which phono3py's mesh samples poorly, gives 13% of the conductivity. In grains of 100 nm, whose walls scatter every phonon, it is 1.05 W/(m K), or 79% as much.", "At 600 K its phonons are strongly damped. Heat then also shifts their frequencies, which is left out, and can change the value by a third or more.", "A separate calculation of its harmonic spectrum, by frozen waves, found no imaginary mode at its own wavevectors."]}, "run_times": {"this_property": ["Drawing of randomly displaced supercells: 1 s on 4 vCPUs (AMD EPYC).", "r²SCAN single point, 122 runs: from 16 s (36 atoms, 20 k-points) to 3.1 min (60 atoms, 30 k-points) on 16 vCPUs, summing to 93 min.", "phono3py and FourPhonon, phonon Boltzmann transport with three-phonon scattering and randomly sampled four-phonon processes, after a fit of force constants to given forces (12 atoms, 660 three-phonon q-points): 3.0 min on 16 vCPUs (Intel Xeon).", "Together these used 25 vCPU-hours."]}}